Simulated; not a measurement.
{"formula": "Rh2AgSn2", "space_group": "P4/mbm", "property": "electric field gradients and quadrupole couplings", "method": {"name": "r²SCAN", "program": "dft", "known_error": "In our tests on 74 crystals, 83 quadrupole couplings of various elements lay typically 10% from the measured ones, and within 25% four times in five, though small ones can be far off."}, "notes": ["The gradients are for atoms at rest. Vzz is the tensor's principal value of largest size.", "Spin–orbit coupling is left out, which can move the gradients at and beside Sn. In our tests it moved some heavy elements' by next to nothing, and Bi's in Bi₂Se₃ by over half."], "caution": "Some of these results are doubtful; see the notes after them.", "structure": {"cell": {"a": 7.568, "c": 3.081}, "sites": [["Rh", "4g", 0.1402, 0.6402, 0], ["Ag", "2a", 0, 0, 0], ["Sn", "4h", 0.3428, 0.8428, 0.5]], "relaxed_in": "r²SCAN", "starting_structure": "a calculated one from the Alexandria database"}, "values": {"sites": {"Rh": {"Vzz_1e21_V_per_m2": 1.71, "asymmetry": 0.19}, "Ag": {"Vzz_1e21_V_per_m2": 8.35, "asymmetry": 0.0, "Vzz_axis": "along c (towards a neighbouring Ag)"}, "Sn": {"Vzz_1e21_V_per_m2": -14.2, "asymmetry": 0.34}}}, "ground_state": {"method": "r²SCAN", "program": "dft", "energy_above_hull_meV_per_atom": 67, "magnetic_order": "none"}, "notes_on_the_results": {"notes": ["By Löwdin's projections, Ag's d orbitals hold 9.85 electrons, and dxy + dx²−y² − (dxz + dyz)/2 − dz² is −0.03, with z along the axis of Vzz. These counts move charge from anions to cations, so they compare only between sites with like neighbours, and to about 0.03 electron. A positive imbalance makes Vzz more positive, but uneven p orbitals, which aren't counted, often outweigh it.", "At Rh and Sn, a coarser mesh of k-points may change the gradient by up to a quarter, or by 0.04 × 10²¹ V/m² where it is small."]}, "run_times": {"this_property": ["r²SCAN single point with electric field gradients (10 atoms, 2,176 k-points): 18 s on 16 vCPUs (AMD EPYC).", "r²SCAN single point with electric field gradients (10 atoms, 1,078 k-points): 36 s on 4 vCPUs (AMD EPYC).", "r²SCAN single point (10 atoms, 500 k-points): 30 s on 4 vCPUs (AMD EPYC).", "Together these used 9.2 vCPU-minutes."]}}